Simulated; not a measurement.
{"formula": "Mn5PdS8", "space_group": "F-43m", "property": "band gap", "method": {"name": "HSE06, without phonons or spin–orbit coupling", "program": "dft", "known_error": "In our tests HSE06 and r²SCAN disagreed on which magnets are half-metals, as on Co₂MnSi and Co₂FeSi, and we have no test of one spin's gap against measurement."}, "notes": ["HSE06 exaggerates a metal's splitting of the spins, and can make a half-metal of one that really has no such gap, or no moments.", "The calculation keeps the crystal's symmetry, so it could miss a gap that needs orbitals or charges to order, or atoms to pair.", "Spin–orbit coupling, which is left out, can open a gap in a partly filled 4d or 5d shell.", "The remaining notes are on the crystal's structure and ground state.", "Without a U, r²SCAN can turn an insulating sulfide or selenide with moments into a metal, as r²SCAN did GaV₄S₈ in our tests, though most such metals had no gap in HSE06 either.", "r²SCAN can give a metal moments that are too large, or that the real one lacks, and can choose the wrong order.", "r²SCAN's large moments on Mn made several metals' volumes over 5% too large in our tests."], "caution": "The crystal's structure or ground state is in some doubt; see the notes after the results.", "structure": {"cell": {"a": 10.07}, "sites": [["Mn", "4a", 0, 0, 0], ["Mn", "16e", 0.6245, 0.6245, 0.6245], ["Pd", "4c", 0.25, 0.25, 0.25], ["S", "16e", 0.3852, 0.3852, 0.3852], ["S", "16e", 0.8655, 0.8655, 0.8655]], "relaxed_in": "r²SCAN", "starting_structure": "a calculated one from the Alexandria database"}, "values": {"band_gap_eV": 0.0, "gap_of_one_spin_eV": 1.77}, "ground_state": {"method": "r²SCAN", "program": "dft", "energy_above_hull_meV_per_atom": 36, "band_gap_eV": 0.0, "magnetic_order": "ferrimagnetic"}, "notes_on_the_results": {"notes": ["It is a half-metal in HSE06: the minority spin has a gap of 1.77 eV, with the Fermi level about 0.3 eV above the gap's lower edge.", "In r²SCAN it isn't a half-metal.", "The remaining notes are on the crystal's structure and ground state.", "The Mn ions lie on a symmetry axis and, by a rough count from the net moment, may have their d level partly filled, and no run started from a Jahn–Teller distortion that alternates from ion to ion. So r²SCAN could have missed a gap that needs such a distortion, or an order of the orbitals or charges."]}, "run_times": {"this_property": ["HSE06 single point with band energies, 2 runs (14 atoms, 4×4×4 k-mesh, bands at 2 k-points, spin-polarised): 76 to 86 s each on 16 vCPUs (AMD EPYC).", "PBEsol+U single point, 6 runs (14 atoms, 2×2×2 k-mesh, spin-polarised): 5 to 10 s each on 4 vCPUs (AMD EPYC), summing to 49 s.", "PBEsol+U search for the lowest filling of the orbitals (14 atoms, 2×2×2 k-mesh, spin-polarised, light settings): 9 s on 4 vCPUs (AMD EPYC).", "Together these used 47 vCPU-minutes."]}}